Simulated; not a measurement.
{"compound": "Mn(C9H9S)(CO)3", "formula": "C12H9MnO3S", "g_per_mol": 288.2, "ligands_with_charges_guessed_from_their_bond_lengths": {"C9H9S": "bound by 5 C", "CO": "bound by 1 C"}, "crystal": "The start is a measured structure (at 90 K, Barybin et al., 2005, Journal of the American Chemical Society; COD 4100555). As it's used here, it's in P2_1/m and is made of molecules, with 2 C12H9MnO3S in a primitive cell.", "method": "Plane-wave PAW DFT in VASP 6.6.1, at 520 eV, without spin–orbit coupling. rev-vdW-DF2 relaxed the crystal, with its cell and in its starting symmetry unless a mode at Γ proved clearly unstable, and the free molecule. r²SCAN-D4, r²SCAN+rVV10 and, in all but the dearest crystals, PBE0-D4 are single points on those structures. The compound is taken to stay this crystal and to evaporate whole: melting, other crystal forms, the loss of a ligand and decomposition weren't calculated, so a value doesn't show that it can be sublimed. Each molecule is in a cube that keeps it over 9 Å from its images, with a dipole correction. The crystal's k-mesh is 3×2×2 for its energies, in a primitive cell of 6.4×9.1×9.9 Å. PBE0's exact exchange is cut off at 7 Å in both phases. No larger or smaller molecule was tried in the vapour. Every method shares rev-vdW-DF2's harmonic vibrations. The crystal has no thermal expansion or disorder, which overstates the entropy of sublimation and the pressure. The gas is ideal, with one conformer and any mirror image. Above its melting point the real pressure is the liquid's, which is lower. The vibrations come from finite differences, of 0.007 Å in the gas and 0.007 Å in the crystal, in a cell of 104 atoms at one k-point, with Phonopy and no dipole–dipole correction. Imaginary modes count as real, and none as under 8 cm⁻¹. By our own approximation, each group that can turn has a weak further spring, so that its entropy tends to a free rotor's and doesn't grow without limit.", "known_errors": ["In a check against measurements, rev-vdW-DF2 met our marks for enthalpies and temperatures, but missed our mark for changes between like compounds. They're mostly halides, carbonyls, cyclopentadienyls and β-diketonates, with no amide or alkoxide. Some vibrations, single points and gases' shapes were redone after its first scores.", "On 69 measured crystals the enthalpy's mean error was 13% in rev-vdW-DF2, 13% in r²SCAN-D4, 19% in r²SCAN+rVV10 and 11% in PBE0-D4, with biases of +8%, +3%, +17% and +3%. Part of that is the measurements', as two of one compound differ by 13% on average, in the 39 that have several. In rev-vdW-DF2 the change between 92 like pairs was off by 14 kJ/mol (81% of its mean size), with the right sign in 40 of the 53 changes of 10 kJ/mol or more.", "On 29, the kelvins at which a measured pressure is reached were off by 8%, 12%, 8% and 12%, in that order of methods, and the pressures by a mean 1.0, 1.6, 1.0 and 1.7 powers of ten. For the 16 metal-organics, hypothetical packings included, log10 of the calculated pressure over the measured one averaged +1.2, +1.9, +0.1 and +2.4, and 9 M(acac)3's entropies of sublimation were 12 to 20% too high, which r²SCAN+rVV10's high enthalpies offset.", "Hypothetical packings were off by 24% in 25 enthalpies and 15% in 6 temperatures, in rev-vdW-DF2. The worst temperature, ZrBr4's, was off by -44%.", "A second DFT program, our DFT code, repeated 44 early crystals' static energies on the same structures. It differed by a mean 1.5% in r²SCAN+rVV10, but was always lower in rev-vdW-DF2: by 4 to 7% for compounds with carbon, and by up to 18% for halides.", "In small crystals, 680 eV (six tested) or finer grids (five) moved the static energies by 0.6% at most. Another 3 Å on the least vacuum and the mesh's least repeat (eleven) moved them by up to 0.3%, or 2% in SbI3. A larger cell for the vibrations moved six crystals' entropies by up to 1.6%, and their lowest optical modes by up to 7%, but in 39 whose first cell had forces of over 0.04 eV/Å it moved the entropy by up to 6%, and in 17 of those a low mode by 10 to 58%. ", "For a random 30 early molecules of over 35 atoms, a longer search of the gas's shapes, from another seed, gained at most 0.6 kJ/mol (0.3% of the static energy). "], "spin": {"net_unpaired_electrons": "0", "about": "The lowest that was found in r²SCAN, for the molecule in its starting shape. It's held in both phases, with the crystal's molecules parallel.", "others_in_kJ_per_mol_above_it": {"2": 162, "4": 438}}, "sublimation": [{"change": "Mn(C9H9S)(CO)3, crystal → Mn(C9H9S)(CO)3, gas", "static_energy_kJ_per_mol": {"rev-vdW-DF2": 110.7, "r²SCAN-D4": 103.4, "r²SCAN+rVV10": 117.4, "PBE0-D4": 98.6, "range": "18.8 kJ/mol, 17% of their mean size"}, "enthalpy_at_298_K_kJ_per_mol": {"rev-vdW-DF2": 105.4, "r²SCAN-D4": 98.2, "r²SCAN+rVV10": 112.2, "PBE0-D4": 93.3, "range": "18.9 kJ/mol, 18% of their mean size"}, "entropy_at_298_K_and_1_bar_J_per_mol_K": 224, "zero_point_change_kJ_per_mol": -3.8}], "vapour_pressure_over_the_crystal": {"°C": [25, 50, 100, 150], "log10_Pa": {"r²SCAN-D4": [-0.5, 0.8, 3.0, 4.6], "r²SCAN+rVV10": [-2.9, -1.4, 1.0, 2.8], "PBE0-D4": [0.4, 1.6, 3.6, 5.2]}, "K_at_which_it_is_133_Pa_(1_Torr)": {"rev-vdW-DF2": 378, "r²SCAN-D4": 352, "r²SCAN+rVV10": 402, "PBE0-D4": 334, "range": "68 K, 19% of their mean size"}}, "parts_of_the_first_static_energy_kJ_per_mol": {"parting_the_rigid_molecules_in_rev-vdW-DF2": 111.6, "their_relaxing_in_the_gas_in_rev-vdW-DF2": -1.0, "the_D4_term_of_r²SCAN-D4": 60.6, "the_D4_term_of_PBE0-D4": 104.6}, "in_rev-vdW-DF2": {"mean_bonds_Å": {"measured": {"Mn–C": 2.033}, "relaxed_crystal": {"Mn–C": 2.03}, "gas": {"Mn–C": 2.03}}, "crystal": {"density_g_per_cm3": 1.674, "short_contacts_between_molecules_Å": {"C···H": 2.82, "O···H": 2.58, "S···H": 2.98, "Mn···O": 4.22}, "lowest_optical_modes_at_Γ_cm-1": "49 49 49 56 57 57 60 65 67 83 87 92", "space_group": "P2_1/m", "hall_symbol": "-P 2yb", "cell_Å_and_degrees": [6.399, 9.081, 9.917, 90.0, 97.19, 90.0], "fractional_sites": "Mn 0.0300 0.2500 0.3791; S 0.2627 0.2500 0.0181; O 0.7617 0.0009 0.2715; O 0.8424 0.2500 0.6342; C 0.8644 0.1016 0.3136; C 0.9179 0.2500 0.5322; C 0.2757 0.1087 0.1334; C 0.2681 0.9502 0.0939; C 0.3350 0.2500 0.4876; C 0.3097 0.1211 0.4040; C 0.2940 0.1697 0.2639; H 0.4017 0.8900 0.1495; H 0.2743 0.9354 0.9844; H 0.1228 0.8974 0.1197; H 0.3595 0.2500 0.5983; H 0.3189 0.0078 0.4393"}, "gas": {"Mn(C9H9S)(CO)3": {"search": "The learned potential OrbMol-v2 relaxed 32 shaken starts, with any groups turned, and no other isomer tried. DFT relaxed the shape that it has in the crystal's start, and the potential's lowest. They ended within 0.3 kJ/mol. One ring was then turned halfway to its next atom and it was relaxed again, which gained under 0.3 kJ/mol, if anything.", "ligand_atoms_at_bonding_distance": "Mn has 8 C", "dipole_D": 4.79, "symmetry_within_0.3_Å": {"symmetry_number": 1}, "lowest_modes_cm-1": "28 65 73 81 83 87 92 98 135 137 160 219", "structure_Å": "Mn -0.448 0.940 -0.123; S 1.462 -2.524 0.562; O 2.253 2.107 -0.396; O -0.636 1.149 2.819; O -1.751 3.540 -0.519; C 1.179 1.666 -0.270; C -0.552 1.092 1.655; C -1.224 2.509 -0.353; C 1.517 -1.599 -0.877; C -0.155 -2.153 0.983; C 2.740 -1.489 -1.725; C -0.809 -2.665 2.223; C -1.735 0.061 -1.541; C -0.383 -0.089 -1.984; C -1.912 -0.596 -0.283; C 0.268 -0.995 -1.060; C -0.684 -1.311 -0.001; H 2.515 -1.731 -2.777; H 3.532 -2.171 -1.387; H 3.147 -0.463 -1.701; H -1.770 -3.152 1.992; H -0.178 -3.400 2.741; H -1.015 -1.843 2.930; H -2.500 0.637 -2.057; H 0.033 0.311 -2.905; H -2.836 -0.640 0.288"}}}, "run_times": ["r²SCAN single point on a molecule, to choose its spin, in VASP, 3 runs (26 atoms): 70 to 160 s each on 16 vCPUs (AMD EPYC).", "rev-vdW-DF2 relaxation of a crystal and its cell in VASP (52 atoms): 437 s on 16 vCPUs (AMD EPYC).", "rev-vdW-DF2 force constants of a crystal by finite differences in VASP (104 atoms): 2,106 s on 16 vCPUs (AMD EPYC).", "phonons and free energies from the force constants, in Phonopy (52 atoms): 3 s on 4 vCPUs (AMD EPYC).", "single points on a crystal, up to r²SCAN+rVV10, in VASP (52 atoms): 237 s on 16 vCPUs (AMD EPYC).", "single points on a crystal, up to PBE0, in VASP (52 atoms): 2,432 s on 16 vCPUs (AMD EPYC).", "rev-vdW-DF2 single point on a molecule in its crystal's shape, in VASP (26 atoms): 156 s on 16 vCPUs (AMD EPYC).", "a search of a molecule's shapes, with the learned potential OrbMol-v2 (26 atoms): 73 s on 8 vCPUs (AMD EPYC).", "rev-vdW-DF2 relaxation of a molecule in VASP, 3 runs (26 atoms): 1,105 to 1,344 s each on 16 vCPUs (AMD EPYC, Intel Xeon).", "rev-vdW-DF2 force constants of a molecule by finite differences in VASP, 2 runs (26 atoms): 1,861 to 2,050 s each on 16 vCPUs (AMD EPYC, Intel Xeon).", "single points on a molecule, up to r²SCAN+rVV10, in VASP (26 atoms): 434 s on 16 vCPUs (AMD EPYC).", "single points on a molecule, up to PBE0, in VASP (26 atoms): 324 s on 16 vCPUs (AMD EPYC)."]}